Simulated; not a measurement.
{"formula": "CaZrO3", "space_group": "Pnma", "property": "the elastic constants, and the bulk, shear and Young's moduli", "method": {"name": "small strains, starting from the crystal as relaxed in optB88-vdW", "program": "VASP 6.6.1", "run_in": "optB88-vdW", "as_run": ["VASP strained the relaxed crystal, in optB88-vdW."], "in_general": "The cell is strained slightly along each independent direction, its atoms are relaxed, and the elastic constants are read from the stresses, in the ground state's own method and magnetic order. The moduli are Hill's means for a dense polycrystal at 0 K. They say how a perfect crystal gives at first, and nothing of when it yields or breaks. Our DFT code, VASP or ABINIT gives the forces and stresses, and our own scripts fit the constants to them. Outside our DFT code they also relax the atoms, and they correct VASP's stress for its cutoff."}, "notes": ["VASP strained the relaxed crystal, in optB88-vdW."], "structure": {"cell": {"a": 5.786, "b": 8.03, "c": 5.586}, "sites": [["Ca", "4c", 0.0522, 0.25, 0.4862], ["Zr", "4a", 0, 0, 0], ["O", "4c", 0.4575, 0.25, 0.6096], ["O", "8d", 0.1993, 0.5581, 0.6964]], "relaxed_in": "optB88-vdW", "starting_structure": "a measured one from the Crystallography Open Database"}, "values": {"bulk_modulus_in_GPa": 157, "shear_modulus_in_GPa": 89, "Young's_modulus_in_GPa": 225}, "notes_on_the_results": {"notes": ["Elastic constants in GPa (atoms relaxed under strains of about 1%, x along a and y in the plane of a and b): C₁₁ = 300, C₁₂ = 88.2, C₁₃ = 115, C₂₂ = 282, C₂₃ = 87.4, C₃₃ = 257, C₄₄ = 80.5, C₅₅ = 93.8, C₆₆ = 91.6.", "A polycrystal, by Hill's mean: bulk modulus 157 GPa, shear modulus 89.3 GPa, Young's modulus 225 GPa, Poisson's ratio 0.26."]}, "run_times": {"this_calculation": ["The learned potential PET-OMat, finite-difference Hessian to precondition DFT's relaxation, 7 runs (20 atoms): 8 to 9 s each on 4 vCPUs (Intel Xeon), summing to 61 s.", "VASP, optB88-vdW relaxation in a fixed cell for the elastic constants, 7 runs (20 atoms, 72 k-points): from 2.4 min (2 steps) to 6.9 min (3 steps) on 32 vCPUs, summing to 28 min.", "Together these used 15 vCPU-hours."]}}